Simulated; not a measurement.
{"formula": "HfPdSn", "space_group": "F-43m", "property": "band gap", "method": {"name": "HSE06, without phonons or spin–orbit coupling, but for the values that name the coupling", "program": "dft", "known_error": "In our tests on nine compounds of Pd, Pt or Ir without moments, none an oxide, fluoride or chloride, HSE06 missed the measured gap by 0.3 eV on average, either way."}, "notes": ["The change that spin–orbit coupling makes to the gap is from HSE06 made self-consistent with it."], "structure": {"cell": {"a": 6.323}, "sites": [["Hf", "4a", 0, 0, 0], ["Pd", "4c", 0.25, 0.25, 0.25], ["Sn", "4b", 0.5, 0.5, 0.5]], "relaxed_in": "r²SCAN", "starting_structure": "a measured one from the Crystallography Open Database"}, "values": {"band_gap_eV": 0.57, "gap_type": "indirect", "valence_top_at": "Γ", "conduction_bottom_at": "X", "least_direct_gap_eV": 1.76, "least_direct_gap_at": "X", "band_gap_with_spin_orbit_eV": 0.58, "least_direct_gap_with_spin_orbit_eV": 1.56}, "ground_state": {"method": "r²SCAN", "program": "dft", "energy_above_hull_meV_per_atom": 0, "band_gap_eV": 0.48, "band_gap_with_spin_orbit_eV": 0.48, "magnetic_order": "none"}, "run_times": {"this_property": ["HSE06 single point, 2 runs (3 atoms): 3 s (4×4×4 k-mesh) and 5 s (6×6×6 k-mesh) on 16 vCPUs (AMD EPYC).", "HSE06+SOC single point (3 atoms, 4×4×4 k-mesh): 24 s on 16 vCPUs (AMD EPYC).", "Together these used 8.5 vCPU-minutes."]}}